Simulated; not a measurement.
{"formula": "CuAm2(SO4)2(TeO3)2", "space_group": "P-1", "property": "Bader charges", "method": {"name": "r²SCAN+U (U = 3 eV on Cu), with Bader's analysis of the density", "program": "our DFT code", "known_error": "In our tests on over 100 crystals, our DFT code's and VASP's mean charges of an element differed by 0.01 e in the median, and by about 0.3 e at most, in perchlorates, where our DFT code's match a calculation with all the electrons."}, "notes": ["Sites are numbered by element in the order of the structure's list, and are given only where an element's atoms differ by 0.05 e or more.", "A Bader charge is not an oxidation state: in a salt it's usually smaller, and in an alloy it also counts how the atoms share the space.", "Our own script averages the atoms' charges, and gives any maximum of the density on a bond between two like atoms of a non-metal or metalloid to those atoms.", "The values leave out spin–orbit coupling.", "The remaining notes are on the crystal's structure and ground state.", "Nearly all the compounds of Am from which the hull is built are copies of like elements' compounds, so a missing competing phase is likelier than usual.", "A partly filled 5f shell has several states in r²SCAN, and a calculation can end in one that is up to 0.1 eV per atom above the lowest, with another gap and another ranking of the magnetic orders. In our tests against measurement, r²SCAN bound trivalent americium too weakly, by about 0.8 eV for each Am atom, and tetravalent by 0.4. So it can make americium divalent where it really isn't.", "The ground state's moments on americium are the spins alone, without the orbital moments that spin–orbit coupling brings. In trivalent americium, the usual kind, the orbital moment cancels the spin, so americium may really have no moment.", "r²SCAN puts the filled 5f levels of americium too high and the empty ones too low, so the real gap may be much wider than r²SCAN's, as it was by 1.5 to 2 eV in our tests of three dioxides.", "The ground state's two gaps alone don't show whether spin–orbit coupling has inverted the bands.", "With spin–orbit coupling a gap in r²SCAN+U is usually too narrow, unless the bands are inverted, so it needn't be nearer the real one than the gap without.", "r²SCAN+U can choose the wrong magnetic order, or give one to a crystal that really has none."], "caution": "The crystal's structure or ground state is in some doubt; see the notes after the results.", "structure": {"cell": {"a": 5.234, "b": 8.061, "c": 8.281, "alpha": 61.58, "beta": 74.49, "gamma": 85.39}, "sites": [["Cu", "1a", 0, 0, 0], ["Am", "2i", 0.0676, 0.2514, 0.5175], ["Te", "2i", 0.4917, 0.7324, 0.1505], ["S", "2i", 0.2563, 0.7472, 0.7561], ["O", "2i", 0.1342, 0.7501, 0.9353], ["O", "2i", 0.1441, 0.5893, 0.7465], ["O", "2i", 0.1943, 0.9212, 0.5925], ["O", "2i", 0.2553, 0.9265, 0.1523], ["O", "2i", 0.2667, 0.5623, 0.3868], ["O", "2i", 0.2683, 0.1848, 0.7644], ["O", "2i", 0.4547, 0.2683, 0.2693]], "relaxed_in": "r²SCAN+U (U = 3 eV on Cu)", "starting_structure": "a guess, made by putting other elements into another crystal's structure, with its cell estimated from like compounds, by learned potentials and a fit to DFT's volumes"}, "values": {"mean_charges_e": {"Cu": 1.27, "Am": 2.25, "Te": 2.42, "S": 4.07, "O": -1.34}, "charges_of_unlike_sites_e": {"O1": -1.42, "O2": -1.4, "O3": -1.42, "O4": -1.22, "O5": -1.26, "O6": -1.23, "O7": -1.43}, "mean_basin_volumes_Å3": {"Cu": 9.0, "Am": 17.5, "Te": 18.3, "S": 3.6, "O": 14.9}}, "ground_state": {"method": "r²SCAN+U", "program": "our DFT code", "energy_above_hull_meV_per_atom": 0, "magnetic_order": "ferrimagnetic", "kind_of_order_is_decided_in_this_method": false}, "notes_on_the_results": {"notes": ["The remaining notes are on the crystal's structure and ground state.", "The magnetic order is undecided, since the lowest states are too close to rank with confidence.", "The gap depends on the order: in r²SCAN+U and on the same k-points, another state, with opposed spins and no net moment, has a gap that is 0.09 eV wider."]}, "run_times": {"this_property": ["Our DFT code, r²SCAN+U single point with Bader charges (21 atoms, 160 k-points, spin-polarised): 3.5 min on 16 vCPUs (Intel Xeon)."]}}